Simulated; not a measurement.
{"formula": "Mn4Ni4GeSi3", "space_group": "Pm", "property": "magnetic moments under pressure", "method": {"name": "r²SCAN, from cells of slightly less and more volume with the shape and atoms relaxed, at 0 K", "program": "dft", "known_error": "In our tests of r²SCAN on three strongly magnetic metals, the net moment's fall with pressure was within 12% of the measured one in two of them, but three times too small in YFe₂, and in 29 crystals whose d ln m/d ln V was 1 or more, another meta-GGA found no magnetic order in half, and typically differed by a factor of two in the rest."}, "notes": ["r²SCAN can give V, Cr or Mn moments that are too large, or that the real metal lacks, and may then make it far too soft. In one test, on ten metals in which a third or more of the atoms were of those elements and had at least 1 μB, three bulk moduli were 24 to 43% below the measured ones, and the rest within 18%.", "The remaining notes are on the crystal's structure and ground state.", "r²SCAN can give a metal moments that are too large, or that the real one lacks, and can choose the wrong order.", "r²SCAN's large moments on Mn made several metals' volumes over 5% too large in our tests."], "values": {"log_moment_slope_with_log_volume": 0.76, "hydrostatic_bulk_modulus_GPa": 146}, "structure": {"cell": {"a": 5.989, "b": 3.556, "c": 6.903, "beta": 90.27}, "sites": [["Mn", "1a", 0, 0, 0], ["Mn", "1a", 0.4963, 0, 0.1529], ["Mn", "1b", 0.064, 0.5, 0.6497], ["Mn", "1b", 0.5504, 0.5, 0.4909], ["Ni", "1a", 0.3778, 0, 0.764], ["Ni", "1a", 0.888, 0, 0.3774], ["Ni", "1b", 0.1674, 0.5, 0.2625], ["Ni", "1b", 0.6619, 0.5, 0.8913], ["Ge", "1a", 0.7659, 0, 0.6938], ["Si", "1a", 0.2627, 0, 0.4505], ["Si", "1b", 0.2888, 0.5, 0.9538], ["Si", "1b", 0.7885, 0.5, 0.1959]], "relaxed_in": "r²SCAN", "starting_structure": "a guess, made by putting other elements into another crystal's structure, and relaxing or resizing it with learned potentials"}, "ground_state": {"method": "r²SCAN", "program": "dft", "energy_above_hull_meV_per_atom": 6, "magnetic_order": "ferromagnetic"}, "notes_on_the_results": {"notes": ["With 2% less and more volume (steps of 0.02 in ln V), and the shape and atoms relaxed, in the same magnetic order, the pressure changes by +3.07 and −2.75 GPa, which is a bulk modulus of 146 GPa. Each 1% of volume changes a by 0.43%, b by 0.32% and c by 0.25%, and the angles too.", "The integral of the spin density's size, which is 1.28 μB per atom, changes by −1.48% when squeezed and by +1.57% when stretched, so d ln m/d ln V is 0.76. The net moment changes by −0.139 and +0.151 μB per formula unit."]}, "run_times": {"this_property": ["r²SCAN relaxation in a fixed cell, 7 runs (12 atoms, 600 k-points, spin-polarised): from 51 s to 1.7 min (both of those: 2 steps) on 16 vCPUs, summing to 9.8 min."]}}